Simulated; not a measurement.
{"formula": "C7H12INO", "space_group": "P-1", "property": "band gap", "method": {"name": "HSE06, without phonons or spin–orbit coupling, but for the values that name the coupling", "program": "dft", "known_error": "In our tests on crystals of molecules or rare-gas atoms, HSE06's gap was 2 to 4.6 eV narrower than our G₀W₀'s and 3.8 narrower than one measured band gap, though 0.3 above one edge of absorption."}, "notes": ["The change that spin–orbit coupling makes to the gap is from HSE06 made self-consistent with it.", "Coordinates of k are in the reciprocal axes of the conventional cell."], "values": {"band_gap_eV": 4.57, "gap_type": "direct", "valence_top_at": "zone-boundary point k = (0, 0.5, 0)", "conduction_bottom_at": "zone-boundary point k = (0, 0.5, 0)", "least_direct_gap_eV": 4.57, "band_gap_with_spin_orbit_eV": 4.38, "least_direct_gap_with_spin_orbit_eV": 4.38}, "structure": {"cell": {"a": 4.686, "b": 7.587, "c": 11.885, "alpha": 76.89, "beta": 84.83, "gamma": 80.14}, "sites": [["C", "2i", 0.0109, 0.1804, 0.0982], ["C", "2i", 0.0525, 0.4736, 0.2165], ["C", "2i", 0.103, 0.1491, 0.3552], ["C", "2i", 0.1469, 0.35, 0.3311], ["C", "2i", 0.1526, 0.0019, 0.1763], ["C", "2i", 0.2242, 0.3114, 0.0556], ["C", "2i", 0.2938, 0.0355, 0.2782], ["H", "2i", 0.0662, 0.8525, 0.9773], ["H", "2i", 0.0614, 0.6148, 0.2204], ["H", "2i", -0.0166, 0.917, 0.2085], ["H", "2i", 0.0262, 0.4102, 0.4002], ["H", "2i", 0.1253, 0.8619, 0.6506], ["H", "2i", 0.1773, 0.7556, 0.8565], ["H", "2i", 0.1737, 0.5302, 0.7968], ["H", "2i", 0.1514, 0.0933, 0.4456], ["H", "2i", 0.3145, 0.9269, 0.1251], ["H", "2i", 0.3759, 0.3553, 0.3401], ["H", "2i", 0.3803, 0.5295, 0.0837], ["H", "2i", 0.4945, 0.091, 0.2499], ["O", "2i", 0.3897, 0.2961, 0.9693], ["N", "2i", 0.2365, 0.4393, 0.1158], ["I", "2i", 0.4691, 0.764, 0.3825]], "relaxed_in": "r²SCAN+rVV10", "starting_structure": "a measured one from the Crystallography Open Database"}, "ground_state": {"method": "r²SCAN+rVV10", "program": "dft", "energy_above_hull_meV_per_atom": 152, "band_gap_eV": 3.61, "band_gap_with_spin_orbit_eV": 3.53, "magnetic_order": "none"}, "notes_on_the_results": {"notes": ["The conduction bands are as low at the zone-boundary point k = (0, 0.5, 0.5), to within 0.01 eV.", "The remaining notes are on the crystal's structure and ground state.", "Its volume ends 8% smaller than in the measured structure from which it began. The calculation leaves out thermal and zero-point expansion."]}, "run_times": {"this_property": ["HSE06 single point with band energies, 2 runs (44 atoms): 17 s (12 k-points, bands at 2 k-points) and 23 s (16 k-points, bands at 5 k-points) on 16 vCPUs (AMD EPYC).", "HSE06+SOC single point with band energies (44 atoms, 12 k-points, bands at 2 k-points): 81 s on 32 vCPUs (Intel Xeon).", "Together these used 54 vCPU-minutes."]}}